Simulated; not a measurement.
{"formula": "Sc4Co4Ga", "space_group": "C2/m", "property": "relaxed structure and formation energy", "method": {"name": "r²SCAN", "program": "dft", "known_error": "On magnetic metals in our tests, it missed measured formation enthalpies by 0.08 eV per atom and volumes by 2% on average. Its competing phases and elements may have used any of our builds. Put on one zero, their energies agreed within 0.13 meV per atom in nine of ten, but about one magnetic run in fifty ended in another state."}, "notes": ["A learned potential took the relaxation's first steps, and DFT finished it. No distortion of lower symmetry was looked for, except any that an order of spins or orbitals brings, so the crystal may be unstable against one.", "The hull is built from a list of measured and predicted phases of these elements, in the same method. Most of those were relaxed by a learned potential and then loosely by DFT, which in a few left the potential's cell as it was.", "In our tests the cohesive energies of 22 transition metals missed by 0.4 eV per atom on average, and a compound carries its elements' errors in proportion.", "The states at the Fermi level are averaged over about 0.1 eV.", "A label such as Sc1 counts that element's sites, in the structure's order.", "The formation energy is relative to hcp Sc (ferromagnetic in r²SCAN, unlike the real metal; the moments lower that metal by about 40 meV per Sc atom), ferromagnetic fcc Co (lower in r²SCAN than its usual form) and α-Ga.", "Our list of phases has no other structure of this formula, so none was compared.", "r²SCAN puts the magnetic metals Cr, Fe and Co too low in energy beside many of their compounds, so one that has been made can seem unstable, most of all where that element is among its competing phases. In our tests, the formation energies of CoSb, Co₂P, Zr₂Co, HfCo₂, FeGe, FeSi and Cr₃Si lay about 0.1 to 0.2 eV per atom above measured ones, but those of Pt's alloys with Cr or Fe (CrPt₃, FePt, FePt₃ and Fe₃Pt) lay about as far below.", "r²SCAN can give a metal moments that are too large, or that the real one lacks, and can choose the wrong order."], "values": {"formation_energy_eV_per_atom": -0.279, "energy_above_hull_meV_per_atom": 119, "cohesive_energy_eV_per_atom": 4.49, "band_gap_eV": 0.0, "states_at_fermi_level_per_eV_per_atom": 0.69, "unenhanced_sommerfeld_coefficient_mJ_per_K2_per_mol_of_atoms": 1.63, "density_g_per_cm3": 5.48, "volume_Å3_per_atom": 16.33, "magnetic_order": "antiferromagnetic", "kind_of_order_is_decided_in_this_method": true, "net_moment_μB_per_formula_unit": 0.0, "dimensions_of_bonding": 3, "is_polar": false, "nearest_neighbours_Å": {"Co–Co": 2.17, "Co–Ga": 2.45, "Sc–Co": 2.63}, "neighbours": {"Sc1": "7 Co at 2.74 to 2.88 Å, 1 Ga at 3.02 Å and 7 Sc at 3.23 to 3.60 Å", "Sc2": "6 Co at 2.63 to 2.82 Å, 3 Ga (2 at 3.02 and 1 at 3.04 Å) and 6 Sc at 3.23 to 3.60 Å", "Co1": "2 Co at 2.17 and 2.19 Å (119° apart) and 7 Sc (1 at 2.74, 4 at 2.77 and 2 at 2.88 Å)", "Co2": "2 Co at 2.19 and 2.79 Å, 2 Ga at 2.45 Å and 6 Sc at 2.63 to 2.84 Å", "Ga": "4 Co at 2.45 Å and 8 Sc (6 at 3.02 and 2 at 3.04 Å) [distorted icosahedron]"}, "lowest_mixture_of_other_formulas": [{"formula": "Sc3Co2Ga", "space_group": "P4/mmm", "share_of_atoms": 0.667, "formation_energy_eV_per_atom": -0.459, "structure_is_from": "Alexandria"}, {"formula": "ScCo2", "space_group": "Fd-3m", "share_of_atoms": 0.333, "formation_energy_eV_per_atom": -0.275, "structure_is_from": "the Materials Project"}], "energy_above_that_mixture_meV_per_atom": 119}, "structure": {"cell": {"a": 9.293, "b": 4.019, "c": 8.397, "beta": 110.35}, "sites": [["Sc", "4i", 0.1126, 0, 0.3834], ["Sc", "4i", 0.2485, 0, 0.8408], ["Co", "4i", 0.4059, 0, 0.3794], ["Co", "4i", 0.4597, 0, 0.1452], ["Ga", "2a", 0, 0, 0]], "relaxed_in": "r²SCAN", "before_relaxation": {"source": "a guess, made by putting other elements into another crystal's structure, and relaxing or resizing it with learned potentials", "space_group": "C2/m", "cell": {"a": 9.439, "b": 3.93, "c": 8.412, "beta": 111.24}, "sites": [["Sc", "4i", 0.1102, 0, 0.3862], ["Sc", "4i", 0.2498, 0, 0.8376], ["Co", "4i", 0.4022, 0, 0.3796], ["Co", "4i", 0.4578, 0, 0.1459], ["Ga", "2a", 0, 0, 0]]}}, "notes_on_the_results": {"notes": ["The relaxed crystal is itself among the listed phases, one built by analogy with a form of Y₄Co₄Ga."]}, "run_times": {"relaxation_and_ground_state": ["The learned potential PET-OMat, first guess at the structure, which DFT may not use (9 atoms): 9 s on 4 vCPUs (AMD EPYC).", "r²SCAN single point, 2 runs (9 atoms): 13 s (240 k-points, light settings) and 16 s (72 k-points, spin-polarised) on 4 vCPUs (AMD EPYC).", "r²SCAN single point, 30 runs (spin-polarised): from 7 s (9 atoms, 240 k-points, light settings) to 65 s (18 atoms, 360 k-points) on 16 vCPUs (AMD EPYC), summing to 9.8 min.", "r²SCAN relaxation, 2 runs (spin-polarised): 28 s (9 atoms, 288 k-points, 7 steps) and 67 s (18 atoms, 140 k-points, 6 steps) on 16 vCPUs (AMD EPYC).", "r²SCAN single point (9 atoms, 240 k-points, spin-polarised, light settings): 31 s on 16 vCPUs (AMD EPYC).", "r²SCAN single point with band energies, 2 runs (18 atoms, 360 k-points, spin-polarised): 1.7 min (bands at 206 k-points) and 1.7 min (bands at 207 k-points) on 16 vCPUs (AMD EPYC).", "Together these used 4.1 vCPU-hours."]}}